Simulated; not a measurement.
{"title": "Diffusion of O through NiSi₂, as an interstitial", "series": ["Light impurities in NiSi₂, between the sites", "O in silicides, between the sites"], "method": "Plane-wave PAW DFT in VASP 6.6.1, in a neutral periodic cell of the ideal crystal, of fixed size, with no spin–orbit coupling. The supercells have no spin, though PBEsol tested the guest's main structures for a moment. The learned potentials PET-MAD-S 1.6 and PET-OMAD-S 1.0 proposed structures and shaped the optimiser's steps, and give none of the values. r²SCAN relaxed them with quicker settings: a coarse 2×2×2 k-mesh, a smearing of 0.2 eV, a cutoff of 400 eV, and softer PAW datasets, some with fewer semicore shells. Those also gave the guest's force constants, by central differences with the host held still. Its final energies are single points at 500 eV, with the recommended or harder datasets, on a 4×4×4 mesh in the coarse mesh's density (Harris's energy), extrapolated from a smearing of 0.1 eV to none. For those each structure was given any symmetry that it had within 0.1 Å, and stretched to those datasets' lattice, which was relaxed at 800 eV. r²SCAN+rVV10, PBEsol and RPBE gave single points at those structures on the coarse mesh, stretched to each one's own lattice (for r²SCAN+rVV10 only to first order, by the pressure), and take r²SCAN's correction for the mesh and its force constants. Each relaxed its own gases and elements.", "search": "Between them the potentials found 9 forms and tried 60 paths. r²SCAN's runs on those that could matter numbered 6 for single points, 1 for relaxations and 1 for searches for saddles. Each new saddle that converged was followed down to its ends. Twenty random cases were searched again, harder and from another seed but with the same potentials. They gave no path that was over 0.02 eV (1%) lower. The guest may push out a host atom that stays near, but the crystal has no other defect. In a real film, grain boundaries are often much faster than the lattice.", "definitions": "A migration barrier is the highest saddle of the lowest path found on which the guest can travel without end in those directions, over its lowest form. Directions are on the conventional cell's three axes. The diffusivity is a lone interstitial's, from harmonic transition-state theory for each hop found, summed over the crystal's network of them. It counts only the guest's own vibrations, and leaves out the host's, tunnelling, recrossing, expansion, melting and changes of phase. The theory fails where a barrier is under a few kT, and an error of 0.1 eV is 0.75 decades at 400 °C. The activation energy and D₀ are those of the tangent to ln D against 1/kT. The permeability is the interstitials' steady flux times a film's thickness, with 1 bar of each named gas on one side and no guest on the other. It assumes a dilute solution, surfaces in equilibrium with the gases, and that no compound of the guest forms, so under a reactive gas it's only a coefficient, to be scaled down to the guest's real activity. A relaxation volume is the defect's swelling of the crystal at a fixed shape: the rise in the cell's pressure times its volume, over the bulk modulus for an even scaling of the perfect crystal. A free crystal's can differ much where the crystal is anisotropic or its atoms shift under pressure, and a small one even in sign. The strain energy is roughly what the even swelling would release, and hasn't been taken off.", "known_errors": "The main method was set against measurements of B, C, N or O in compounds: 1 of its activation energies was off by 8% (0.17 eV too high). That had too few cases for a verdict. Any other quantity here is unchecked. In tests, a still finer mesh moved barriers by up to 0.04 eV (3%) in eight cases, harder datasets at 600 eV by up to 0.01 eV (1%) in six, and a self-consistent density by as much in five. The fine mesh's own correction can be 0.2 eV (about 10%), so the path that the coarse one chose may not be quite the lowest. The cell's size wasn't tested. Relaxation volumes come from the coarse mesh, and were up to 12% off for five interstitials, and probably about 20% for copper's vacancy, though one doubtful test gave 50%. A hop that seemed to lie well under the highest had only one single point, which can miss its top.", "host": {"name": "NiSi₂", "structure": "fluorite", "space_group": "Fm-3m (225)", "r²SCAN lattice constants, Å": [5.385, 5.385, 5.385], "r²SCAN bulk modulus, under a uniform stretch with no relaxation, GPa": 159, "supercell": "192 sites, about 15 Å or more from their images", "formation energy, eV per atom": {"r²SCAN": -0.35, "r²SCAN+rVV10": -0.36, "PBEsol": -0.45, "RPBE": -0.31}, "r²SCAN mean Bader charges, e": {"Ni": -1.01, "Si": 0.51}}, "traps": "In r²SCAN, the Ni vacancy binds this guest by 1.10 eV. In r²SCAN, the Si vacancy binds this guest by 0.24 eV. Such traps lower the effective diffusivity, but not the steady permeation by interstitials.", "values": {"migration barrier in all three dimensions, eV": {"static": {"r²SCAN": 0.96, "r²SCAN+rVV10": 0.93, "PBEsol": 0.74, "RPBE": 0.86}, "with zero-point energies": {"r²SCAN": 0.92, "r²SCAN+rVV10": 0.89, "PBEsol": 0.71, "RPBE": 0.82}}, "agreement": "r²SCAN, r²SCAN+rVV10, PBEsol and RPBE put the lowest static barrier from 0.74 to 0.96 eV, a spread of 23% of r²SCAN's value.", "diffusivity": {"log₁₀ D, with D in m²/s": {"100 °C": {"r²SCAN": -19.3, "r²SCAN+rVV10": -18.9, "PBEsol": -16.5, "RPBE": -18.0}, "400 °C": {"r²SCAN": -13.7, "r²SCAN+rVV10": -13.4, "PBEsol": -12.1, "RPBE": -12.9}, "800 °C": {"r²SCAN": -11.0, "r²SCAN+rVV10": -10.9, "PBEsol": -10.0, "RPBE": -10.5}}, "activation energy at 400 °C, eV": {"r²SCAN": 0.95, "r²SCAN+rVV10": 0.92, "PBEsol": 0.73, "RPBE": 0.85}, "log₁₀ D₀ at 400 °C, with D₀ in m²/s": {"r²SCAN": -6.6, "r²SCAN+rVV10": -6.6, "PBEsol": -6.6, "RPBE": -6.6}}, "log₁₀ of the permeability, in atoms m⁻¹ s⁻¹": {"under O₂": {"100 °C": {"r²SCAN": 18.7, "r²SCAN+rVV10": 20.0, "PBEsol": 21.3, "RPBE": 15.3}, "400 °C": {"r²SCAN": 18.5, "r²SCAN+rVV10": 19.2, "PBEsol": 19.9, "RPBE": 16.6}, "800 °C": {"r²SCAN": 18.5, "r²SCAN+rVV10": 18.9, "PBEsol": 19.4, "RPBE": 17.3}}, "under H₂O and H₂": {"100 °C": {"r²SCAN": -9.6, "r²SCAN+rVV10": -8.3, "PBEsol": -9.0, "RPBE": -11.5}, "400 °C": {"r²SCAN": 4.0, "r²SCAN+rVV10": 4.7, "PBEsol": 4.3, "RPBE": 2.9}, "800 °C": {"r²SCAN": 10.4, "r²SCAN+rVV10": 10.8, "PBEsol": 10.6, "RPBE": 9.7}}}}, "the lowest form, in r²SCAN": {"form": "The guest lies 1.39 Å from the nearest site, which is one of Si.", "guest's nearest atoms' distances, Å": {"Si": [1.67, 1.67], "Ni": [1.9]}, "guest's Bader charge, e": -1.62, "guest's Bader volume, Å³": 10.8, "quanta of the guest's vibrations, meV": [24, 78, 98], "relaxation volume, Å³": 13.0, "strain energy of the fixed cell, eV": 0.03, "atoms around the guest (x y z from it, Å)": "Si 0.52 -1.49 -0.52; Si 0.52 1.49 -0.52; Ni -1.34 0.00 1.34; Ni 1.84 0.00 -1.84; Si -2.52 1.37 -0.17; Si 0.17 1.37 2.52; Si -2.52 -1.37 -0.17; Si 0.17 -1.37 2.52; Ni -1.10 -2.66 -1.56; Ni 1.56 -2.66 1.10; Ni -1.10 2.66 -1.56; Ni 1.56 2.66 1.10; Si 0.29 -1.34 -2.99; Si 2.99 -1.34 -0.29; Si 0.29 1.34 -2.99; Si 2.99 1.34 -0.29"}, "the highest saddle for travel in all three dimensions, in r²SCAN": {"on a hop in which": "the guest moves 1.57 Å", "form": "The guest lies 1.31 Å from the nearest site, which is one of Si.", "guest's nearest atoms' distances, Å": {"Si": [1.69, 1.97, 1.97], "Ni": [1.98]}, "guest's Bader charge, e": -1.64, "guest's Bader volume, Å³": 10.5, "quanta of the guest's vibrations across the path, meV": [44, 83], "relaxation volume, Å³": 10.0, "strain energy of the fixed cell, eV": 0.02, "atoms around the guest (x y z from it, Å)": "Si -1.19 -1.19 -0.18; Si -0.88 1.75 0.14; Si 1.75 -0.88 0.14; Ni 0.59 0.59 1.80; Si 1.88 1.88 0.29; Ni -2.40 0.43 -1.27; Ni 0.43 -2.40 -1.27; Si -0.96 -0.96 -2.60; Si -0.88 -0.88 2.91; Si 1.77 -0.93 -2.50; Si -0.93 1.77 -2.50; Ni 0.46 3.10 -1.14; Ni 3.10 0.46 -1.14; Ni -2.21 -2.21 1.52"}, "path": {"about": "These hops can be repeated without end, with any steps between forms that differ by under 0.35 Å, which are taken to have no barrier and aren't listed. Energies here are r²SCAN's with the quicker settings, which can be 0.1 eV or more off, over form A, which is the lowest. A form with no energy wasn't fully relaxed in DFT, and its shape may be a learned potential's.", "forms": {"A": {"energy, eV": 0.0, "form": "The guest lies 1.39 Å from the nearest site, which is one of Si.", "guest's nearest atoms' distances, Å": {"Si": [1.67, 1.67], "Ni": [1.9]}}}, "hops": [{"from": "A", "to": "A", "top, eV": null, "note": "No saddle was shown to join these forms. The path is a learned potential's or a straight one, which DFT checked only by single points."}, {"from": "A", "to": "A", "in which": "the guest moves 1.57 Å", "top, eV": 0.93}]}, "run_times": ["a perfect crystal, relaxed in r²SCAN in VASP, 4 runs (1 to 3 atoms): 63 to 167 s each on 32 vCPUs (AMD EPYC, Intel Xeon).", "a perfect crystal, relaxed in PBEsol in VASP, 3 runs (1 to 3 atoms): 35 to 43 s each on 32 vCPUs (AMD EPYC, Intel Xeon).", "a perfect crystal, relaxed in RPBE in VASP, 3 runs (1 to 3 atoms): 33 to 74 s each on 32 vCPUs (AMD EPYC, Intel Xeon).", "a perfect crystal, relaxed in r²SCAN+rVV10 in VASP, 3 runs (1 to 3 atoms): 77 to 194 s each on 32 vCPUs (AMD EPYC, Intel Xeon).", "a reference gas, relaxed in r²SCAN in VASP, with its vibrations, 3 runs (2 to 3 atoms): 197 to 478 s each on 16 vCPUs (AMD EPYC).", "a reference gas, relaxed in PBEsol in VASP, with its vibrations, 3 runs (2 to 3 atoms): 195 to 297 s each on 16 vCPUs (AMD EPYC, Intel Xeon).", "a reference gas, relaxed in RPBE in VASP, with its vibrations, 3 runs (2 to 3 atoms): 90 to 297 s each on 16 vCPUs (AMD EPYC, Intel Xeon).", "a reference gas, relaxed in r²SCAN+rVV10 in VASP, with its vibrations, 3 runs (2 to 3 atoms): 550 to 1,077 s each on 16 vCPUs (AMD EPYC).", "single points in r²SCAN and r²SCAN+rVV10 in VASP, with Bader charges by critic2, and r²SCAN's levels on the fine mesh, 3 runs (192 to 193 atoms): 6,162 to 11,186 s each on 32 vCPUs (AMD EPYC).", "a PBEsol single point in VASP, on the coarse mesh, 3 runs (192 to 193 atoms): 1,613 to 2,627 s each on 16 vCPUs (AMD EPYC, Intel Xeon).", "a RPBE single point in VASP, on the coarse mesh, 3 runs (192 to 193 atoms): 3,501 to 4,104 s each on 16 vCPUs (AMD EPYC).", "a search with a learned potential, with no result as it ran out of memory: 54 s on 8 vCPUs (AMD EPYC).", "a search for forms and paths with the learned potential PET-MAD-S 1.6, which only proposes structures (193 atoms): 6,471 s on 32 vCPUs (AMD EPYC).", "a search for forms and paths with the learned potential PET-OMAD-S 1.0, which only proposes structures (193 atoms): 7,519 s on 8 vCPUs (AMD EPYC).", "the choice of the next runs, with any further paths from the learned potential PET-MAD-S 1.6, 4 runs: 2 s each on 4 vCPUs (AMD EPYC, Intel Xeon).", "a r²SCAN single point in VASP, to screen a proposed structure, 6 runs (193 atoms): 2,416 to 4,324 s each on 16 vCPUs (AMD EPYC, Intel Xeon).", "a r²SCAN relaxation in VASP, with the guest's force constants (193 atoms): 10,344 s on 32 vCPUs (AMD EPYC).", "a r²SCAN search for a saddle in VASP, with the guest's force constants and a descent to its ends (193 atoms): 12,370 s on 32 vCPUs (AMD EPYC).", "PBEsol single points in VASP, with and without spin, 2 runs (193 atoms): 5,486 to 6,718 s each on 16 vCPUs (AMD EPYC, Intel Xeon)."]}